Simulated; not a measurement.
{"formula": "CrCo2Pd9", "space_group": "P4/mmm", "property": "altermagnetism and spin splitting", "method": {"name": "r²SCAN", "program": "dft", "known_error": "Its classing of a given order agreed with a second analysis for all 137 antiferromagnets in our tests, so it is as sure as the calculated order and structure."}, "notes": ["The remaining notes are on the crystal's structure and ground state.", "r²SCAN puts the magnetic metals Cr, Fe and Co too low in energy beside many of their compounds, so one that has been made can seem unstable, most of all where that element is among its competing phases.", "r²SCAN can give a metal moments that are too large, or that the real one lacks, and can choose the wrong order."], "values": {"is_altermagnet": false, "largest_spin_moment_within_a_sphere_μB": 3.36}, "structure": {"cell": {"a": 3.845, "c": 11.705}, "sites": [["Cr", "1a", 0, 0, 0], ["Co", "2g", 0, 0, 0.3357], ["Pd", "1c", 0.5, 0.5, 0], ["Pd", "2e", 0, 0.5, 0.5], ["Pd", "2h", 0.5, 0.5, 0.3345], ["Pd", "4i", 0, 0.5, 0.1691]], "relaxed_in": "r²SCAN", "starting_structure": "a calculated one from the Alexandria database"}, "ground_state": {"method": "r²SCAN", "program": "dft", "energy_above_hull_meV_per_atom": 33, "magnetic_order": "antiferromagnetic"}, "notes_on_the_results": {"notes": ["In the calculated order, spins are opposed in 4/5 of the Co–Co pairs at 3.85 Å and in all of the Cr–Cr pairs at 3.85 Å. The real crystal's pattern can be another.", "It isn't an altermagnet, since a translation takes one spin's atoms to the other's, which makes the two spins' bands the same at every k-point. None of the orders that were searched is one."]}}